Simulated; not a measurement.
{"formula": "Ni6Cu2Ga", "space_group": "P4_2/mnm", "property": "Bader charges", "method": {"name": "r²SCAN, with Bader's analysis of the density", "program": "our DFT code", "known_error": "In our tests on over 100 crystals, our DFT code's and VASP's mean charges of an element differed by 0.01 e in the median, and by about 0.3 e at most, in perchlorates, where our DFT code's match a calculation with all the electrons."}, "notes": ["A Bader charge is not an oxidation state: in a salt it's usually smaller, and in an alloy it also counts how the atoms share the space.", "Our own script averages the atoms' charges, and gives any maximum of the density on a bond between two like atoms of a non-metal or metalloid to those atoms.", "Electrons between the atoms, as in an electride, count as an atom's unless the density has a maximum there."], "caution": "The crystal's structure or ground state is in some doubt; see the notes after the results.", "values": {"mean_charges_e": {"Ni": -0.07, "Cu": 0.0, "Ga": 0.42}, "mean_basin_volumes_Å3": {"Ni": 11.0, "Cu": 10.7, "Ga": 11.2}}, "structure": {"cell": {"a": 7.438, "c": 3.558}, "sites": [["Ni", "4f", 0.3358, 0.3358, 0], ["Ni", "8i", 0.0033, 0.3372, 0], ["Cu", "4g", 0.3275, 0.6725, 0], ["Ga", "2a", 0, 0, 0]], "relaxed_in": "r²SCAN", "starting_structure": "a calculated one from the Alexandria database"}, "ground_state": {"method": "r²SCAN", "program": "our DFT code", "energy_above_hull_meV_per_atom": 58, "magnetic_order": "ferromagnetic", "kind_of_order_is_decided_in_this_method": false}, "notes_on_the_results": {"notes": ["The remaining notes are on the crystal's structure and ground state.", "The magnetic order is undecided, since the lowest states are too close to rank with confidence. DFT often gives a metal weak moments that the real one lacks, so this one's may not be real."]}, "run_times": {"this_property": ["Our DFT code, r²SCAN single point with Bader charges (18 atoms, 448 k-points, spin-polarised): 2.1 min on 16 vCPUs (Intel Xeon)."]}}